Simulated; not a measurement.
{"formula": "Y3GaC", "space_group": "Pm-3m", "property": "Seebeck coefficient against doping and temperature", "of": {"carriers": "electrons"}, "method": {"name": "Boltzmann equation at a constant relaxation time, on HSE06's bands with spin–orbit coupling, as our own script fitted them to its levels and r²SCAN's", "program": "The DFT code and BoltzTraP2 26.3.1", "known_error": "In our tests on five undoped semimetals at 300 K, it had the wrong sign in two, and missed the measured coefficients by 8 to 79 μV/K, while it gave another, Fe₂VAl, a false gap of about 1 eV. In later tests with the DFT code on ScAs and WSi₂, whose bands overlap by over 1 eV, it had the right signs, and missed their small coefficients by up to 7 μV/K. Our only test on a doped crystal whose bands overlap by over 0.1 eV in r²SCAN was Cu₃SbSe₄, which is really a semiconductor, and there it missed measured coefficients by up to 370 μV/K."}, "notes": ["BoltzTraP2 interpolated the bands from 138 k-points that symmetry leaves distinct, and misses further points near the edges by about 2 meV.", "Each mass is that of one parabolic band with as many electrons and the same conductivity or Seebeck coefficient. Those are of the electrons alone, and count the undoped crystal's own among them.", "While one sign of carrier conducts, the coefficient depends on how the relaxation time changes with energy, and not on its length. The second set of values has scattering in proportion to the density of states, which in doped crystals missed measurements by more, nearly always falling short, and sometimes had the wrong sign. Among undoped semimetals it had the measured sign in CoSi, NbP, NbAs, TaAs and ScAs, but on r²SCAN's bands not in Fe₂VAl.", "Doping only moves the Fermi level in the static crystal's bands, which is crude at 10²¹ per cm³. Phonon drag and polarons are left out, and whether the crystal can be so doped or so heated isn't calculated.", "The remaining notes are on the crystal's structure and ground state.", "A real form can lie above another if it is made at high pressure or temperature. DFT can also misrank two forms, as r²SCAN puts rutile above anatase, and hcp Co above bcc."], "caution": "Some of these results are doubtful; see the notes after them.", "values": {"net_doping_per_cm3": [1e+18, 1e+19, 1e+20, 1e+21], "seebeck_coefficient_microvolt_per_K": {"300 K": [-33, -36, -44, -31], "600 K": [-25, -28, -49, -59], "900 K": [-15, -17, -39, -81]}, "seebeck_coefficient_with_scattering_by_density_of_states_microvolt_per_K": {"300 K": [22, 21, 6, -12], "600 K": [18, 18, 12, -22], "900 K": [5, 5, 3, -26]}, "conductivity_over_relaxation_time_1e18_per_ohm_m_s": {"300 K": [12, 12, 15, 41], "600 K": [14, 15, 16, 40], "900 K": [19, 19, 19, 41]}, "undoped_seebeck_coefficient_microvolt_per_K": {"300 K": -33, "600 K": -25, "900 K": -14}, "undoped_seebeck_coefficient_with_scattering_by_density_of_states_microvolt_per_K": {"300 K": 22, "600 K": 18, "900 K": 5}, "undoped_conductivity_over_relaxation_time_1e18_per_ohm_m_s": {"300 K": 12, "600 K": 14, "900 K": 19}, "undoped_carriers_of_each_sign_per_cm3": {"300 K": 6.6e+19, "600 K": 1e+20, "900 K": 1.7e+20}, "fermi_level_above_the_conduction_band_bottom_eV": {"300 K": [0.11, 0.11, 0.14, 0.35], "600 K": [0.09, 0.1, 0.13, 0.34], "900 K": [0.09, 0.09, 0.12, 0.33]}, "conductivity_mass_in_electron_masses": {"300 K": [0.27, 0.28, 0.33, 0.69], "600 K": [0.38, 0.38, 0.42, 0.7], "900 K": [0.49, 0.5, 0.52, 0.72]}, "seebeck_mass_in_electron_masses": {"300 K": [0.73, 0.74, 0.79, 1.0], "600 K": [0.78, 0.78, 0.8, 1.0], "900 K": [0.87, 0.87, 0.88, 1.1]}, "highest_power_factor_over_relaxation_time_1e10_W_per_m_K2_s": {"300 K": 4.0, "600 K": 14, "900 K": 26}, "doping_at_that_power_factor_per_cm3": {"300 K": 1e+21, "600 K": 1e+21, "900 K": 1e+21}, "seebeck_coefficient_at_that_power_factor_microvolt_per_K": {"300 K": -31, "600 K": -59, "900 K": -81}, "overlap_of_these_bands_eV": 0.22}, "structure": {"cell": {"a": 4.855}, "sites": [["Y", "3c", 0, 0.5, 0.5], ["Ga", "1a", 0, 0, 0], ["C", "1b", 0.5, 0.5, 0.5]], "relaxed_in": "r²SCAN", "starting_structure": "a calculated one from the Materials Project"}, "ground_state": {"method": "r²SCAN", "program": "dft", "energy_above_hull_meV_per_atom": 8, "magnetic_order": "none"}, "notes_on_the_results": {"notes": ["The bands are r²SCAN's, corrected by a fit to HSE06's own levels at 56 k-points. Near the edges the fit misses a point that is left out of it by about 7 meV, on average.", "The bands have an overlap of 0.22 eV, against an overlap of 0.14 eV in r²SCAN with spin–orbit coupling. A narrow gap or an overlap can change much with the method, and these results with it.", "Within 0.3 eV of their bottom, the conduction bands have minima at a point near k = (0.17, 0, 0) (6 valleys). Here k is in the reciprocal axes of the conventional cell. Valleys with a barrier of under 15 meV between them count as one.", "If the real crystal has a gap, even HSE06 may leave it too narrow or closed, since the structure was relaxed without one, which can move the bonds that set it.", "The undoped crystal's own electrons and holes change the coefficient by 10 μV/K or more up to 10²⁰ per cm³ at 300 K, up to 10²⁰ at 600 K and up to 10²⁰ at 900 K, and the second set's often at heavier doping and lower temperature too. Those values hang on the overlap, and on giving electrons and holes the same relaxation time.", "The undoped values hang on the overlap, and the coefficient above all on the assumption that electrons and holes have the same relaxation time. At 300, 600 and 900 K the two sets disagree even in its sign, so the bands alone don't settle it.", "The highest power factor is sought among the dopings of 10¹⁷ to 10²¹ per cm³ that give the coefficient the carriers' own sign, and leave the Fermi level within 0.5 eV of the overlap. At 300, 600 and 900 K it is still rising at one of those limits. At 300, 600 and 900 K its coefficient is under 100 μV/K in size, so the carriers' own conduction of heat would leave a poor thermoelectric.", "The remaining notes are on the crystal's structure and ground state.", "The crystal lies 8 meV per atom above another structure of this formula, one built by analogy with a form of Y₃CdC, in space group Imma.", "The ground state's bands, in r²SCAN, touch or overlap only slightly, and that functional can close a real gap."]}, "run_times": {"this_property": ["r²SCAN+SOC single point with band energies, 6 runs (5 atoms, 500 k-points): from 13 s (bands at 23 k-points) to 21 s (bands at 31 k-points) on 4 vCPUs (AMD EPYC), summing to 1.7 min.", "r²SCAN+SOC single point with band energies (5 atoms, 500 k-points, bands at 46 k-points): 13 s on 16 vCPUs (AMD EPYC).", "Gaussian-process model of a hybrid's correction to the bands, 3 runs: 1 s each on 4 vCPUs (Intel Xeon), summing to 3 s.", "HSE06+SOC single point with band energies, 2 runs (5 atoms, 54 k-points, light settings): 3.1 min (bands at 20 k-points) and 5.5 min (bands at 28 k-points) on 16 vCPUs (AMD EPYC).", "BoltzTraP2, band interpolation and Boltzmann transport (5 atoms, 8 bands, 138 irreducible k-points): 10 s on 4 vCPUs (Intel Xeon).", "BoltzTraP2, band interpolation and search for valleys (5 atoms, 8 bands, 138 irreducible k-points): 7 s on 4 vCPUs (Intel Xeon).", "Together these used 2.5 vCPU-hours."]}}